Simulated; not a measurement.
{"formula": "Zr4PtZn", "space_group": "I422", "property": "orbital make-up of the electronic states", "method": {"name": "r²SCAN, with Löwdin's projections of the states", "program": "our DFT code", "known_error": "In our tests on 61 crystals, our DFT code and VASP agreed within 0.05 eV on a centre and 1 point on a share nine times in ten, but another choice of orbitals often changes a share by 10 to 60% of itself, and typically moves a centre by 0.1 eV, or by 0.3 for an early metal's d and 0.7 for a metal's p."}, "notes": ["Our DFT code projects the states on free atoms' orbitals, made orthogonal by Löwdin's method, and our own script averages over energy, so counts and shares are approximate.", "A shell's centre is the mean energy of the middle 80% of its filled states, over all its element's atoms, and its marks are the means around their 10% and 90% points. Its count includes its share of the bonds, so a formally empty shell has one too.", "In our tests against measurement (in arXiv:1505.05245 and arXiv:2007.11150), r²SCAN put the d states of Zn and Cd 1.6 to 3.2 eV too high.", "Energies are from the Fermi level, and states are counted down to −12 eV, or −17 for Zr 4d and Zn 3d. A shell may have gaps between its marks, so its centre is a mean and needn't be a level. Weight in a distant band can pull a mark far out, and the centre too.", "Densities of states are of both spins, and are converged to about 5%, except beside narrow peaks and in dips. Those at the Fermi level are averaged over about 0.1 eV, so beside a steep edge they take in its tail.", "The rest of the states lies in shells that aren't named, such as most elements' outer s, or in no orbital, as between the atoms. Most metals' empty p shells aren't projected on, so their neighbours' counts and shares take in part of that weight.", "These states are calculated without spin–orbit coupling, which would split Pt 5d."], "structure": {"cell": {"a": 6.737, "c": 5.317}, "sites": [["Zr", "8j", 0.1574, 0.6574, 0.25], ["Pt", "2a", 0, 0, 0], ["Zn", "2b", 0, 0, 0.5]], "relaxed_in": "r²SCAN", "starting_structure": "a calculated one, made by putting other elements into a structure from the Materials Project or the Crystallography Open Database and relaxing it with the learned potential PET-OMat"}, "values": {"filled_shells": {"Zr 4d": {"electrons_per_atom": 3.1, "centre_eV": -1.39, "lower_mark_eV": -4.5, "upper_mark_eV": -0.3}, "Pt 5d": {"electrons_per_atom": 8.9, "centre_eV": -4.21, "lower_mark_eV": -4.8, "upper_mark_eV": -2.8}, "Zn 3d": {"electrons_per_atom": 9.9, "centre_eV": -7.32, "lower_mark_eV": -7.5, "upper_mark_eV": -7.1}}, "states_at_the_fermi_level_per_eV_per_atom": 0.87, "mean_states_per_eV_per_atom_in_ranges_from_the_fermi_level": {"−1.5 to 0 eV": 1.13, "−0.3 to 0 eV": 1.1, "0 to 0.3 eV": 1.05, "0 to 1.5 eV": 0.85}, "shares_at_the_fermi_level_percent": {"Zr 4d": 78, "Pt 5d": 3, "the rest": 18}, "states_at_the_fermi_level_per_eV_per_atom_of_its_element": {"Zr 4d": 1.02, "Pt 5d": 0.17, "Zn 3d": 0.024}}, "ground_state": {"method": "r²SCAN", "program": "our DFT code", "energy_above_hull_meV_per_atom": 22, "magnetic_order": "none"}, "notes_on_the_results": {"notes": ["Within 1.5 eV of the Fermi level the density of states, per eV and atom and averaged over about 0.1 eV, is highest (1.70) at −0.75 eV. It stays above half of that from −1.13 to +0.58 eV. Within 1.5 eV of the Fermi level it is lowest (0.45) at −1.40 eV."]}, "run_times": {"this_property": ["Our DFT code, r²SCAN single point with density of states (6 atoms, 9×9×9 k-mesh, 16×16×16 k-mesh for the density of states): 28 s on 16 vCPUs (AMD EPYC)."]}}